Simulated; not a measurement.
{"fragment": "Al(dmap)", "formula": "AlC5H12NO", "covered_by": "dmap*, 5 in the cell, or 2.7 a nm²", "abbreviations": {"dmap": "1-dimethylamino-2-propoxide, C5H12NO"}, "face": "θ-CuAl₂(001)", "about": "Part of a network of reactions for the thermal atomic layer deposition of CuAl2 on itself. The slab was cut from the crystal at rev-vdW-DF2's lattice (a = 6.044, c = 4.870 Å), and is 7.1 Å thick, with its lowest 55% of atoms held and Al outermost. In rev-vdW-DF2 it had the lowest surface energy of 29 endings of 9 low-index faces that aren't polar, each in its smallest cell, at chemical potentials midway between those of the film's equilibria with its two neighbouring solids. In rev-vdW-DF2's tests of this slab with Cl, CO and an adatom, a finer k-mesh than the energies' moved an energy of adsorption by up to 0.07 eV (5.8%), a wider cell (where the site was the same) by 0.02 eV (1.8%), and more held layers by 0.10 eV (8.0%), where the percentages are of those energies' mean size. The film is taken to be this form of the crystal, though it may grow in another, or be amorphous.", "method": "Plane-wave PAW DFT in our DFT code. rev-vdW-DF2 made the structures and vibrations, from starts that learned potentials proposed, and r²SCAN+rVV10, optB88-vdW and RPBE are single points on those structures. optB88-vdW is close kin to rev-vdW-DF2, so their agreement shows little. RPBE has no dispersion, so it binds large fragments too weakly, to the slab and to each other. A star marks what is adsorbed. Energies are electronic, with no zero-point energy unless they say so. PET-MAD ran with D3 dispersion. The slab is Al80Cu30, with its lowest 60 atoms held, in a cell of 1.83 nm² by 30 Å, with a dipole correction. Its k-mesh is 2×2 shifted for structures and 3×3 for energies, which are extrapolated from a Gaussian smearing of 0.2 eV. Each energy had a search for lower electronic states. rev-vdW-DF2's also tested for a magnet, and the other methods have spin only where it found one. In a bond or a structure the slab's atoms are marked (s) and the layer's (l), and z is from the slab's highest atom under the layer alone. Atoms count as bonded within 1.22 times the sum of their covalent radii plus 0.1 Å, and hollows of different stacking aren't told apart. Wavenumbers are with the slab held still, so by the reduced mass the stretch of a bond to one of its atoms is too low, by up to about half where that atom is much the lighter. The layer is held still too, so the stretch of a heavy atom's bond to one of its light atoms can be several times too low. The layer's copies are spectators, and whatever the equation names is added to them. Every structure has that same count, which stay whole on the slab but are arranged anew, and its energy is taken against the layer alone, as its own search arranged it, which needn't be the lowest way. What is added can squeeze the spectators into the rest of a small cell, which can cost more than on a wide face at this coverage. Only a metal atom that is added, bare or in a complex, may bond to spectators, and not if one of its ligands is their like. Any other bond to one counts as another species, and so as another step. Whether such a layer would form, or last at a process's temperature, isn't tested here.", "the_layer_alone_in_rev-vdW-DF2": {"copies_by_their_bonds": {"N to 1 Al; O to 2 Al": 2, "N to 1 Al; O to 1 Al": 1, "O to 2 Al": 1, "O to 1 Al": 1}, "it_rebuilds_the_face": "It moves atoms of the slab by up to about 0.8 Å."}, "known_errors": ["Against 9 binding energies of H, O and small molecules on Ru, Rh and Ir, derived from measurements, the mean absolute error was 0.33 eV (29% of the mean size) in rev-vdW-DF2, 0.49 (43%) in r²SCAN+rVV10, 0.33 (29%) in optB88-vdW and 0.29 (25%) in RPBE. In rev-vdW-DF2, all of them were too strong. RPBE's error is mostly that of NH₃ and two alkanes, which it binds too weakly or not at all. In rev-vdW-DF2, 7 differences between them of over 0.2 eV (0.61 on average) were 25% off, and 100% had the right sign. So rev-vdW-DF2 missed our pass mark (0.2 eV and 25%, with differences under 50% off and 85% right in sign). Trends between faces are barely tested. No measured case had a halogen, a precursor or a large ligand, or was on Mo or a compound.", "In all 26 whole reactions that were checked against tabulated enthalpies (of metal halides, carbonyls and RuO₄), all four methods put the way from the gaseous precursor to the film too far uphill, by a mean 1.6 to 1.9 eV a molecule (47% to 57% of the mean size). Their spread doesn't show this error, and how it's shared among the steps is unknown.", "That check is of clean faces. Among spectators only two values were checked, water's binding among O on Ru and CO's barrier to burning among O on Rh (with 0.44 of a layer, against the measured 0.5), and the mean absolute error was 0.18 eV (20% of the mean size) in rev-vdW-DF2, 0.33 (37%) in r²SCAN+rVV10, 0.18 (21%) in optB88-vdW and 0.27 (30%) in RPBE. These are too few for a pass.", "A lower arrangement may exist. A fragment that is no step's reactant has seldom had such a start.", "Of 161 random states and tops on covered faces, a search twice as long from another seed found one lower by over 0.1 eV for 29 (18%), by 1.12 eV at most, and only a higher one for 25. It found one for 1 of the 2 that had none.", "In 14 random cases with no spin in the narrower cells, VASP's r²SCAN+rVV10 gave the saddles' heights over their two ends within 0.008 eV of this program's on average (1.0% of their mean size), and 0.04 eV at worst."], "search": "The learned potential PET-MAD relaxed 66 starts, and then 32 changes to the lowest. Some were set aside, as one of the slab's atoms left its site (3 starts); two spectators came within bonding distance (2 starts); it bonded to a spectator (1 start); a spectator broke up (1 start). Another learned potential relaxed the lowest again. DFT relaxed 4 of the proposed structures.", "reaction": "Al(solid) + 5 CH4(g) + H2O(g) + NH3(g) → Al(dmap)* + 6.5 H2(g)", "its_energy_eV": {"covered": {"rev-vdW-DF2": 4.39, "r²SCAN+rVV10": 5.25, "optB88-vdW": 3.95, "RPBE": 6.31, "range": "2.36 eV, 47% of their mean size (1.30 eV without RPBE)", "signs": "agree"}, "clean": {"rev-vdW-DF2": 2.37, "r²SCAN+rVV10": 2.83, "optB88-vdW": 2.12, "RPBE": 4.56}}, "rise_from_the_clean_face_eV": {"rev-vdW-DF2": 2.02, "r²SCAN+rVV10": 2.43, "optB88-vdW": 1.84, "RPBE": 1.75, "range": "0.68 eV, 34% of their mean size (0.59 eV without RPBE)", "signs": "agree"}, "in_rev-vdW-DF2": {"bonded": "it lies clear of the slab", "bonded_on_the_clean_face": "Al to 4 Al and 1 Cu; O to 1 Al", "bonds_to_the_slab_Å": "none, and the nearest contact is 6.11 Å", "own_bonds_Å": {"C2–C6": 1.52, "Al1–O8": 1.77, "C6–O8": 1.41, "C6–C9": 1.53, "Al1–N12": 2.3, "C9–N12": 1.48, "N12–C13": 1.47, "N12–C17": 1.47}, "bader_charge_e": 0.03, "bader_charges_e": {"Al1": 0.9, "C2": 0.03, "C6": 0.55, "O8": -1.34, "C9": 0.3, "N12": -1.08, "C13": 0.32, "C17": 0.29}, "work_function_eV": {"the_layer_alone": 2.32, "with_it": 1.93}, "wavenumbers_cm-1": "24 29 39 49 56 61 115 147 157 172 232 238 251 280 307 389 416 421 483 541 641 816 850 906 932 1003 1020 1063 1075 1081 1114 1153 1180 1242 1252 1298 1322 1346 1353 1392 1413 1428 1432 1435 1443 1448 1452 1459 2852 2889 2898 2903 2938 2962 2988 2990 3005 3015 3025 3034", "to_the_nearest_spectators_Å": ["H20–H(l) 2.23", "H7–H(l) 2.28", "Al1–H(l) 3.03"], "structure_Å": "Al1 0.00 0.00 6.18; C2 2.69 2.93 6.88; H3 2.55 3.65 6.06; H4 3.74 3.00 7.22; H5 2.03 3.22 7.71; C6 2.36 1.52 6.41; H7 3.04 1.28 5.57; O8 1.02 1.44 5.97; C9 2.57 0.49 7.53; H10 2.07 0.86 8.44; H11 3.64 0.35 7.76; N12 1.92 -0.78 7.16; C13 1.71 -1.65 8.32; H14 2.67 -1.94 8.79; H15 1.18 -2.56 8.00; H16 1.09 -1.13 9.07; C17 2.69 -1.49 6.12; H18 2.14 -2.39 5.79; H19 3.68 -1.81 6.51; H20 2.85 -0.84 5.26; H(l) 3.29 -2.30 3.64; H(l) 4.70 2.18 4.28; H(l) 1.37 -0.32 3.49"}, "notes": ["Some of the clean face's values are from a cell of another width.", "Al(dmap)* is bound differently on the clean face (Al to 4 Al and 1 Cu; O to 1 Al), so the two faces' values are of unlike states."], "doubts": ["Some of these results are doubtful; see the notes after them."], "notes_on_the_results": {"doubts": ["Al(dmap)*, with the layer, moves an atom of the slab by about 0.84 Å, so it doesn't simply lie on the face as that was cut."]}, "run_times": ["a search for a fragment's layers with the learned potential PET-MAD (300 atoms): 11,188 s on 16 vCPUs (AMD EPYC).", "anneals by molecular dynamics, and relaxations with a learned potential, and not DFT (205 atoms): 135 s on one shared H100.", "relaxations with a learned potential, and not DFT, 2 runs (205 to 225 atoms): 4 s each on one shared H100.", "rev-vdW-DF2 relaxation of a slab in our DFT code, 8 runs (205 to 225 atoms): 210 to 1,919 s each on 16 vCPUs (AMD EPYC, Intel Xeon).", "rev-vdW-DF2 single point on a slab in our DFT code, with a search for lower electronic states, 3 runs (205 to 225 atoms): 170 to 476 s each on 32 vCPUs (AMD EPYC, Intel Xeon).", "a search for a fragment's poses with the learned potential PET-MAD (130 atoms): 1,249 s on 16 vCPUs (AMD EPYC).", "a search for a fragment's poses among spectators with the learned potential PET-MAD (225 atoms): 1,222 s on 16 vCPUs (AMD EPYC).", "r²SCAN+rVV10 single point on a slab in our DFT code, with a search for lower electronic states, 2 runs (205 to 225 atoms): 206 to 228 s each on 32 vCPUs (AMD EPYC).", "optB88-vdW single point on a slab in our DFT code, with a search for lower electronic states, 2 runs (205 to 225 atoms): 90 to 180 s each on 32 vCPUs (AMD EPYC, Intel Xeon).", "RPBE single point on a slab in our DFT code, with a search for lower electronic states, 2 runs (205 to 225 atoms): 58 to 73 s each on 32 vCPUs (AMD EPYC).", "rev-vdW-DF2 single point on a slab in our DFT code, with a search for lower electronic states (205 atoms): 51 s on 16 vCPUs (Intel Xeon).", "rev-vdW-DF2 force constants of an adsorbate by finite differences in our DFT code, 4 runs (225 atoms): 935 to 3,460 s each on 16 vCPUs (AMD EPYC, Intel Xeon)."]}